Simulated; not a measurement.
{"formula": "YMgNi4", "space_group": "F-43m", "property": "magnetic ordering temperature, exchange couplings and magnons", "method": {"name": "r²SCAN linear response, with a classical Monte Carlo", "program": "The DFT code and UppASD 6.0.2"}, "notes": ["The spins are turned slightly, with all the electrons free to relax, and the energy is mapped on E = −Σ J e·e over pairs of unit vectors, so a positive J favours parallel spins.", "The Curie–Weiss temperature is much rougher than an ordering temperature, and can have the wrong sign where couplings compete.", "A coupling's neighbours are the number of such pairs that an atom of its first site has, on average."], "caution": "Some of these results are doubtful; see the notes after them.", "structure": {"cell": {"a": 6.943}, "sites": [["Y", "4a", 0, 0, 0], ["Mg", "4c", 0.25, 0.25, 0.25], ["Ni", "16e", 0.6236, 0.6236, 0.6236]], "relaxed_in": "r²SCAN", "starting_structure": "a calculated one from the Materials Project"}, "values": {"curie_temperature_K": 37, "mean_field_temperature_K": 50, "curie_weiss_temperature_K": 50, "model_keeps_the_order": true, "magnon_bandwidth_meV": 286, "mean_spins_with_what_they_induce_μB": {"Ni": 0.13}, "chief_couplings": [{"pair": "Ni–Ni", "distance_Å": 2.43, "neighbours": 3, "J_meV": 1.7}, {"pair": "Ni–Ni", "distance_Å": 2.48, "neighbours": 3, "J_meV": 1.55}, {"pair": "Ni–Ni", "distance_Å": 4.25, "neighbours": 12, "J_meV": 0.22}, {"pair": "Ni–Ni", "distance_Å": 4.91, "neighbours": 6, "J_meV": -0.07}, {"pair": "Ni–Ni", "distance_Å": 4.91, "neighbours": 6, "J_meV": 0.05}, {"pair": "Ni–Ni", "distance_Å": 6.47, "neighbours": 12, "J_meV": 0.12}, {"pair": "Ni–Ni", "distance_Å": 6.52, "neighbours": 12, "J_meV": 0.06}, {"pair": "Ni–Ni", "distance_Å": 7.34, "neighbours": 3, "J_meV": -0.23}]}, "ground_state": {"method": "r²SCAN", "program": "dft", "energy_above_hull_meV_per_atom": 0, "magnetic_order": "ferromagnetic", "kind_of_order_is_decided_in_this_method": false}, "notes_on_the_results": {"notes": ["No d or f shell in it has a moment of over 0.25 μB, so the model takes the atoms with the largest moments for its spins. Such moments needn't act as rigid spins, so its temperatures may be far off.", "In this calculation it is a metal.", "All of one atom's couplings add up to: Ni +12.9 meV. The model fades them out between 12 and 24 Å, and each sum is of the faded ones, though the chief couplings are given whole.", "In the model this order is stable against every small turn, so no spiral, canting or other order lies lower.", "Moments this small change their size as they turn, which the model leaves out, so the temperatures may be wrong by a factor of two or more.", "The magnons are from linear spin-wave theory without anisotropy, and the stiffness D of ħω = Dq² is 170 meV Å². That is an exchange stiffness A of 0.43 pJ/m. But the long waves depend too much on distant couplings for that to be given as a value. The higher magnons would be broadened by the electrons' spin flips. The model holds these small moments at a fixed size, so its magnons may be far off.", "The response is on a k-mesh of 1,024 points, with a smearing of 0.1 eV.", "A metal's distant couplings converge slowly. In our test on 142 metals of up to 16 atoms, by the force theorem, a k-mesh 1.5 times as fine, with the couplings faded out by 36 Å, changed the mean-field temperature by a median 1%. It changed those stiffnesses and magnon speeds that we would give as values by a median 3%, and one in ten by over 14%, and it reversed the order's stability against small turns in 9 of the metals.", "The remaining notes are on the crystal's structure and ground state.", "The magnetic order is undecided, since the lowest states are too close to rank with confidence. DFT often gives a metal weak moments that the real one lacks, so this one's may not be real."]}, "run_times": {"this_property": ["r²SCAN single point (6 atoms, 6×6×6 k-mesh, spin-polarised, light settings): 6 s on 4 vCPUs (AMD EPYC).", "r²SCAN single point with exchange couplings (6 atoms, 1,024 k-points, spin-polarised): 15 min on 8 vCPUs (Intel Xeon).", "UppASD, classical Heisenberg Monte Carlo temperature scan with the model's ground state and spin waves (4 spins and 5,464 couplings per cell, supercells of some thousands of spins): 7.5 min on 4 vCPUs (AMD EPYC).", "Together these used 2.5 vCPU-hours."]}}